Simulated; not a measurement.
{"formula": "AgAu5Al2", "space_group": "Immm", "property": "Bader charges", "method": {"name": "r²SCAN, with Bader's analysis of the density", "program": "our DFT code", "known_error": "In our tests on over 100 crystals, our DFT code's and VASP's mean charges of an element differed by 0.01 e in the median, and by about 0.3 e at most, in perchlorates, where our DFT code's match a calculation with all the electrons."}, "notes": ["Sites are numbered by element in the order of the structure's list, and are given only where an element's atoms differ by 0.05 e or more.", "A Bader charge is not an oxidation state: in a salt it's usually smaller, and in an alloy it also counts how the atoms share the space.", "Our own script averages the atoms' charges, and gives any maximum of the density on a bond between two like atoms of a non-metal or metalloid to those atoms.", "Electrons between the atoms, as in an electride, count as an atom's unless the density has a maximum there.", "The values leave out spin–orbit coupling."], "values": {"mean_charges_e": {"Ag": 0.14, "Au": -0.72, "Al": 1.74}, "charges_of_unlike_sites_e": {"Au1": -0.56, "Au2": -0.77}, "mean_basin_volumes_Å3": {"Ag": 17.6, "Au": 20.8, "Al": 7.9}}, "structure": {"cell": {"a": 3.088, "b": 8.247, "c": 10.796}, "sites": [["Ag", "2a", 0, 0, 0], ["Au", "2d", 0.5, 0, 0.5], ["Au", "8l", 0, 0.2401, 0.3667], ["Al", "4j", 0.5, 0, 0.2567]], "relaxed_in": "r²SCAN", "starting_structure": "a calculated one from the Alexandria database"}, "ground_state": {"method": "r²SCAN", "program": "our DFT code", "energy_above_hull_meV_per_atom": 96, "magnetic_order": "none"}, "run_times": {"this_property": ["Our DFT code, r²SCAN single point with Bader charges (8 atoms, 768 k-points): 30 s on 4 vCPUs (AMD EPYC)."]}}